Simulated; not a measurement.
{"formula": "ScZr2Ti2", "space_group": "P4/mbm", "property": "magnetic ground state among collinear orders", "method": {"name": "r²SCAN", "program": "dft", "known_error": "On metals with no moment on V to Ni or in an f shell in our tests, it told rightly whether a magnet has a net moment or is an antiferromagnet in 4 of 7, gave moments to 7 of 18 that have no magnetic order, and made weak magnets' moments several times too large. Its competing phases and elements may have used any of our builds. Put on one zero, their energies agreed within 0.13 meV per atom in nine of ten, but about one magnetic run in fifty ended in another state."}, "values": {"magnetic_order": "none", "kind_of_order_is_decided_in_this_method": true, "net_moment_μB_per_formula_unit": 0.0}, "structure": {"cell": {"a": 7.857, "c": 3.454}, "sites": [["Sc", "2a", 0, 0, 0], ["Zr", "4h", 0.1669, 0.6669, 0.5], ["Ti", "4g", 0.3744, 0.8744, 0]], "relaxed_in": "r²SCAN", "starting_structure": "a calculated one from the Alexandria database"}, "ground_state": {"method": "r²SCAN", "program": "dft", "energy_above_hull_meV_per_atom": 92}, "notes_on_the_results": {"notes": ["No lower state came from starting with parallel or opposed spins."]}}